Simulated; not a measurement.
{"formula": "Tm", "space_group": "P6_3/mmc", "property": "the elastic constants, and the bulk, shear and Young's moduli", "method": {"name": "small strains, starting from the crystal as relaxed in PBE", "program": "our DFT code", "run_in": "PBE", "as_run": ["Our DFT code strained the relaxed crystal, in PBE."], "in_general": "The cell is strained slightly along each independent direction, its atoms are relaxed, and the elastic constants are read from the stresses, in the ground state's own method and magnetic order. The moduli are Hill's means for a dense polycrystal at 0 K. They say how a perfect crystal gives at first, and nothing of when it yields or breaks. Our DFT code, VASP or ABINIT gives the forces and stresses, and our own scripts fit the constants to them. Outside our DFT code they also relax the atoms, and they correct VASP's stress for its cutoff.", "caveats": ["Our PAW files hold the 4f electrons of Tm in the core, as those of a trivalent ion, so its 4f moments and levels are left out unless a method treats that shell by name."]}, "notes": ["Our DFT code strained the relaxed crystal, in PBE."], "structure": {"cell": {"a": 3.561, "c": 5.528}, "sites": [["Tm", "2c", "1/3", "2/3", 0.25]], "relaxed_in": "PBE", "starting_structure": "a measured one from the Crystallography Open Database"}, "values": {"bulk_modulus_in_GPa": 46, "shear_modulus_in_GPa": 31, "Young's_modulus_in_GPa": 75}, "notes_on_the_results": {"notes": ["Elastic constants in GPa (atoms relaxed under strains of about 2%, x along a and y in the plane of a and b): C₁₁ = 87.0, C₁₂ = 27.4, C₁₃ = 22.4, C₃₃ = 91.3, C₄₄ = 29.9.", "A polycrystal, by Hill's mean: bulk modulus 45.5 GPa, shear modulus 30.7 GPa, Young's modulus 75.3 GPa, Poisson's ratio 0.22."]}, "run_times": {"this_calculation": ["Our DFT code, PBE relaxation in a fixed cell for the elastic constants, 2 runs (2 atoms, 7,935 k-points, 1 step): 4 s each on 4 vCPUs (AMD EPYC).", "Our DFT code, PBE relaxation in a fixed cell for the elastic constants, 2 runs (2 atoms, 7,935 k-points, 3 steps): 14 to 23 s each on 16 vCPUs.", "Together these used 10 vCPU-minutes."]}}